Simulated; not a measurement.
{"formula": "ScVRu2", "space_group": "Fm-3m", "property": "orbital make-up of the electronic states", "method": {"name": "r²SCAN, with Löwdin's projections of the states", "program": "our DFT code", "known_error": "In our tests on 61 crystals, our DFT code and VASP agreed within 0.05 eV on a centre and 1 point on a share nine times in ten, but another choice of orbitals often changes a share by 10 to 60% of itself, and typically moves a centre by 0.1 eV, or by 0.3 for an early metal's d and 0.7 for a metal's p."}, "notes": ["Our DFT code projects the states on free atoms' orbitals, made orthogonal by Löwdin's method, and our own script averages over energy, so counts and shares are approximate.", "A shell's centre is the mean energy of the middle 80% of its filled states, over all its element's atoms, and its marks are the means around their 10% and 90% points. Its count includes its share of the bonds, so a formally empty shell has one too.", "Energies are from the Fermi level, and states are counted down to −12 eV, or −17 for Sc 3d and V 3d. A shell may have gaps between its marks, so its centre is a mean and needn't be a level. Weight in a distant band can pull a mark far out, and the centre too.", "Densities of states are of both spins, and are converged to about 5%, except beside narrow peaks and in dips. Those at the Fermi level are averaged over about 0.1 eV, so beside a steep edge they take in its tail.", "The rest of the states lies in shells that aren't named, such as most elements' outer s, or in no orbital, as between the atoms. Most metals' empty p shells aren't projected on, so their neighbours' counts and shares take in part of that weight.", "The d shell of Sc is wide enough to take in part of the neighbours' states, so its weight in the filled states and at the Fermi level can be too high."], "structure": {"cell": {"a": 6.158}, "sites": [["Sc", "4a", 0, 0, 0], ["V", "4b", 0.5, 0.5, 0.5], ["Ru", "8c", 0.25, 0.25, 0.25]], "relaxed_in": "r²SCAN", "starting_structure": "a calculated one from the Materials Project"}, "values": {"filled_shells": {"Sc 3d": {"electrons_per_atom": 1.9, "centre_eV": -2.89, "lower_mark_eV": -4.7, "upper_mark_eV": -1.1}, "V 3d": {"electrons_per_atom": 3.7, "centre_eV": -2.58, "lower_mark_eV": -4.2, "upper_mark_eV": -0.8}, "Ru 4d": {"electrons_per_atom": 7.4, "centre_eV": -2.95, "lower_mark_eV": -4.5, "upper_mark_eV": -1.4}}, "states_at_the_fermi_level_per_eV_per_atom": 0.19, "mean_states_per_eV_per_atom_in_ranges_from_the_fermi_level": {"−1.5 to 0 eV": 0.6, "−0.3 to 0 eV": 0.1, "0 to 0.3 eV": 0.42, "0 to 1.5 eV": 1.55}, "shares_at_the_fermi_level_percent": {"V 3d": 43, "Ru 4d": 34, "Sc 3d": 9, "the rest": 14}, "states_at_the_fermi_level_per_eV_per_atom_of_its_element": {"Sc 3d": 0.065, "V 3d": 0.33, "Ru 4d": 0.13}}, "ground_state": {"method": "r²SCAN", "program": "our DFT code", "energy_above_hull_meV_per_atom": 21, "magnetic_order": "none"}, "notes_on_the_results": {"notes": ["Within 1.5 eV of the Fermi level the density of states, per eV and atom and averaged over about 0.1 eV, is highest (3.07) at +0.80 eV. It stays above half of that from +0.53 to +1.13 eV. Within 1.5 eV of the Fermi level it is lowest (0.087) at −0.15 eV.", "The remaining notes are on the crystal's structure and ground state.", "The crystal lies 21 meV per atom above another structure of this formula, one from OQMD in space group P4/mmm."]}, "run_times": {"this_property": ["Our DFT code, r²SCAN single point with density of states (4 atoms, 10×10×10 k-mesh, 18×18×18 k-mesh for the density of states): 9 s on 4 vCPUs (AMD EPYC)."]}}